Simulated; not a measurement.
{"formula": "Ba3Pd3Pt", "space_group": "C2/m", "property": "Bader charges", "method": {"name": "r²SCAN, with Bader's analysis of the density", "program": "our DFT code", "known_error": "In our tests on over 100 crystals, our DFT code's and VASP's mean charges of an element differed by 0.01 e in the median, and by about 0.3 e at most, in perchlorates, where our DFT code's match a calculation with all the electrons."}, "notes": ["Sites are numbered by element in the order of the structure's list, and are given only where an element's atoms differ by 0.05 e or more.", "A Bader charge is not an oxidation state: in a salt it's usually smaller, and in an alloy it also counts how the atoms share the space.", "Our own script averages the atoms' charges, and gives any maximum of the density on a bond between two like atoms of a non-metal or metalloid to those atoms.", "Electrons between the atoms, as in an electride, count as an atom's unless the density has a maximum there.", "The values leave out spin–orbit coupling."], "values": {"mean_charges_e": {"Ba": 1.19, "Pd": -0.87, "Pt": -0.98}, "charges_of_unlike_sites_e": {"Ba1": 1.26, "Ba2": 1.13, "Ba3": 1.18, "Pd1": -0.41, "Pd2": -1.14, "Pd3": -1.05}, "mean_basin_volumes_Å3": {"Ba": 28.4, "Pd": 28.1, "Pt": 28.4}}, "structure": {"cell": {"a": 11.507, "b": 4.496, "c": 15.422, "beta": 97.4}, "sites": [["Ba", "4i", 0.0761, 0, 0.1145], ["Ba", "4i", 0.125, 0, 0.4238], ["Ba", "4i", 0.1804, 0, 0.7351], ["Pd", "4i", 0.2208, 0, 0.9585], ["Pd", "4i", 0.4183, 0, 0.4238], ["Pd", "4i", 0.476, 0, 0.7303], ["Pt", "4i", 0.3697, 0, 0.1179]], "relaxed_in": "r²SCAN", "starting_structure": "a calculated one from the Alexandria database"}, "ground_state": {"method": "r²SCAN", "program": "our DFT code", "energy_above_hull_meV_per_atom": 100, "magnetic_order": "none"}, "run_times": {"this_property": ["Our DFT code, r²SCAN single point with Bader charges (14 atoms, 288 k-points): 49 s on 16 vCPUs (Intel Xeon)."]}}